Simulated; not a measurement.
{"formula": "PtAl8", "space_group": "I4/mmm", "property": "optical response and colour of a metal", "method": {"name": "r²SCAN", "program": "dft", "known_error": "In our tests on 21 metals, its reflectance near 633 nm missed the measured one by 4 percentage points in the median, but by 19 to 28 in copper, TiN and AuAl₂, and in an earlier test by 38 in VN."}, "notes": ["The spectrum is that of independent particles, without local fields or spin–orbit coupling. The free electrons' damping isn't calculated, but taken as 0.1 eV. The transitions between bands are smeared by 0.1 eV, and their lifetimes, which would smooth peaks and dips, are left out.", "A reflectance is a flat surface's at normal incidence, and the colour is that of its mirror reflection in daylight. They and ε are means over polarisations. The film is free-standing and has that mean ε, and the sunlight is AM1.5G. The sphere is far smaller than the wavelength, and a value for a range is a mean over photon energy.", "The lowest plasmon is taken as the first energy at which ε₁ rises through zero with an ε₂ under 2, or under 5 if that zero is sharp. The strongest peak of energy loss can lie far higher. Over 8 eV ε₁ often grazes zero, so the plasmon can be many eV wide, and another zero could have counted. Its energy hasn't been tested against measurement."], "structure": {"cell": {"a": 8.419, "c": 3.936}, "sites": [["Pt", "2a", 0, 0, 0], ["Al", "8h", 0.3377, 0.3377, 0], ["Al", "8i", 0.3299, 0, 0]], "relaxed_in": "r²SCAN", "starting_structure": "a calculated one from the Alexandria database"}, "values": {"unscreened_plasma_energy_of_free_electrons_eV": 7.87, "least_unscreened_plasma_energy_over_polarisations_eV": 7.19, "polarisation_of_plasmon_and_onset": "along c", "lowest_plasmon_eV": 16.9, "interband_onset_eV": null, "reflectance_percent": {"450 nm": 77, "550 nm": 75, "633 nm": 80, "650 nm": 81}, "permittivity_at_633_nm": {"ε1": -31, "ε2": 27}, "interband_ε2": {"0.5 eV": 181, "0.75 eV": 91, "1 eV": 57, "1.25 eV": 49, "1.5 eV": 43, "2 eV": 25, "3 eV": 15, "5 eV": 4.7}, "plasmonic_quality_−ε1/ε2_at_633_nm": 1.1, "colour_CIELAB": {"L*": 90, "a*": 3, "b*": 0, "C*": 3}, "sunlight_absorbed_by_an_opaque_piece_percent": 19, "daylight_through_a_10_nm_film_percent": 12, "width_of_hyperbolic_range_eV": 0.0, "absorption_of_a_small_sphere_in_water_um2_per_um3": {"400 to 700 nm": 6.9, "700 to 1350 nm": 1.7}, "mean_interband_ε2_from_800_to_2500_nm": 74}, "ground_state": {"method": "r²SCAN", "program": "dft", "energy_above_hull_meV_per_atom": 94, "magnetic_order": "none"}, "notes_on_the_results": {"notes": ["The free electrons' plasma energy is 7.87 eV (7.2 across c and 9.1 along c). The plasmon is given for light polarised along c, where the crystal conducts best. With the transitions between bands, the lowest plasmon lies at 16.90 eV, where that polarisation's ε₁ rises through zero and ε₂, with the free electrons' part, is 0.26.", "For light polarised along c, the ε₂ of the transitions between bands is already over 1 at 0.3 eV, the lowest energy that is looked at, so no onset is given. A clear window, in which it stays under 1 just above the plasmon, is looked for only where the plasmon lies under 5 eV.", "At 633 nm, depending on the polarisation, it reflects 80% across c and 82% along c, a contrast of 2 points.", "The absorption of a small sphere of it in water has no strong, clear peak between 0.5 and 5 eV, but rises to 64 μm² per μm³ by 5 eV. The sphere's plasmon needs ε₁ near −3.5 and a small ε₂."]}, "run_times": {"this_property": ["r²SCAN single point with independent-particle optics (9 atoms, 648 k-points, 71 bands, k·p interpolation between the k-points): 94 s on 4 vCPUs (Intel Xeon)."]}}